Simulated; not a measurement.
{"subject": "A step of wet etching: the Si–H bond of Si(SiH₃)₃–H, attacked in water by two HF, with 3 further water molecules", "context": "The cluster is a free molecule that stands for one site of silicon, with no lattice to hold it. The etchant is met in concentrated HF. Clusters and etchants are crossed systematically, so this needn't be a workable etch, and one step's rate isn't a film's etch rate.", "cluster_smiles": "[SiH3][Si:1]([SiH3])([SiH3])[H:2]", "etchant_smiles": "[FH:3].F", "numbered_atoms": "1 is the centre, 2 leaves it, and 3 or an atom like it attacks. Protons on N, O, S and halogens are free to move, so the names are of the starting forms.", "total_charge": 0, "method": {"search": "A learned potential (OrbMol-v2), with a correction for the solvent that we fitted to DFT, searched at random for the complexes, intermediates and saddles, with protons passing directly or by way of the other molecules. It kept only paths on which the named etchant breaks the named bond, though a water may bind the centre too, and which leave the cluster's other bonds whole. So an attack by another of the molecules, on another bond or on a capping group may be faster. Most of that search ran on a quicker network that we taught to copy the potential, which then refined the lowest. All structures are closed shells, so no path by way of radicals, or of the solid's own electrons and holes, was searched.", "structures_and_vibrations": "B3LYP-D4 in PySCF, in a C-PCM continuum of water with SMD's radii (but at least 2 Å for metals), then converged the lowest candidates, followed each saddle downhill to both its ends by relaxations in short steps, and gave the vibrations, by differences of its forces. Its basis is def2-SVP on H to F, and def2-TZVP on heavier atoms without the main groups' f functions, with diffuse functions on N, chalcogens and halogens. Every structure, vibration and energy here is from DFT or beyond. ", "energies": "Final energies are single points by PySCF, in the def2-TZVPD basis with density fitting, in SMD's continuum of water at 25 °C, with SMD18's radii for Br and I and at least 2 Å for each metal. Elements past Kr have def2's scalar-relativistic core potentials, and there is no other relativity, no spin–orbit coupling and no counterpoise correction. The second continuum is C-PCM, with 1.2 times the van der Waals radii (1.32 Å for H, and at least 2.4 Å for metals) and no surface tensions. The values in a vacuum are on the same structures. There most ions with two or more negative charges don't bind their last electrons, which only the basis holds in. CCSD(T) is a composite estimate of its basis limit in a vacuum, with ωB97M-V's solvation energy added: Hartree–Fock in quadruple zeta, MP2's correlation extrapolated from triple and quadruple zeta (both by PySCF), and Psi4's DLPNO-CCSD(T) less its local MP2 in triple zeta, with its normal cut-offs, but for a tight one on pairs and looser ones on triples. The bases are jun-cc-pV(n+d)Z for H, B to F and Al to Cl, cc-pwCVnZ for the d block, and aug-cc-pwCVnZ less its highest diffuse shell for the heavier p block, with core potentials from Cu on. The d block's outer cores and the heavier p block's d shells are correlated, and other cores are frozen. On 14 small reactions of ours, the local approximation was 0.014 eV (0.6% of their mean size) from canonical CCSD(T) on average, and at most 0.04 eV (3%), and bound every complex a little too weakly. ωB97M-V was repeated in def2-QZVPPD, as a check of the basis. Psi4 repeated ωB97M-V as a second code, with PCMSolver's IEF-PCM on the same spheres, in the median of five tilings. It began from PySCF's orbitals in a small basis, and took from PySCF SMD's surface tensions and any core potentials' integrals.", "charges_and_bond_orders": "Charges, Wiberg's bond orders (both in intrinsic atomic orbitals) and frontier levels are ωB97M-V's in SMD. Atoms are numbered by their lines in that point's own structure, and angles are in degrees.", "free_energies": "A free energy adds to each method's energy the zero-point and thermal terms of a rigid rotor and harmonic oscillator, with Grimme's free-rotor entropy for soft modes, at 1 mol/L. Each state is the lowest arrangement that was found for it, with no symmetry number or entropy of conformers, so values are for one bond. Changes of conformer and of hydrogen bonds, the moves of protons away from an intermediate's centre or within the reactants' and products' complexes, and a metal's uptake of water are all taken to be fast.", "barriers_and_rates": "The barrier is the largest rise in free energy along the path, from the separate reactants, their complex, or any intermediate that is reached before that rise's top. B3LYP-D4, with estimated thermal terms, judges which minima off the path are so reached. But where such a minimum seemed deep enough to raise the barrier, and its way in lay within about 30 kJ/mol of that top, ωB97M-V at 25 °C settles it for all methods. Every method's barrier is along the path that is lowest by ωB97M-V, which needn't be its own lowest. Rates are Eyring's, with no tunnelling or recrossing. The continuum is that of pure water at 25 °C at every temperature, which is a rough stand-in for a hot or concentrated bath, and its own entropy is counted in the energy. Bringing molecules together costs a gas's entropy here, so a barrier from the separate reactants probably grows too fast with temperature, by roughly 15 kJ/mol in 100 K, and these rates give no reliable activation energy."}, "known_errors": "These calculations missed their check against measurements, in every method. On 31 measured rates of molecules in water, ωB97M-V's barriers are 13 kJ/mol (17%) off on average, which is over a hundredfold in rate. It orders 49 of 53 clearly different pairs of molecules' rates rightly, but its differences are about as far off as the measured ones are large. Against 19 etch rates of Si, Ge and their compounds, each taken as one site's barrier, it's 27 kJ/mol (30%) off, and orders only 16 of 21 clear pairs rightly, so it doesn't predict selectivities. Its 22 activation energies are 30 kJ/mol (51%) too low on average. No molecule tested an oxidation, fluoride's attack on Si, or any bond of Si or Ge but Si–O, and nothing tested HfO₂, ZrO₂, a low-k film or any III–V compound but AlN. For Si–Si and Si–H bonds, ωB97M-V's barriers are 4 kJ/mol (5%) off on average against five etch rates of silicon, in baths with no oxidant. In our own tests, three new searches in place of the one, with an earlier and less thorough way of following them up, moved 102 barriers by 4 kJ/mol (6%) on average, 13 of them by over 10, and by at most 26. Converging and vibrating the structures again in a triple-zeta basis on every atom moved 21 smaller cases' barriers by 1.2 kJ/mol (1.4%) on average, and by at most 4. The forces leave out the grid's response. Adding it, on a finer grid, moved 34 structures' free energies by 0.3 kJ/mol on average (0.4% of a typical barrier), and by at most 3.", "separate_reactants": {"about": "The zero of every level is the cluster alone at 1 mol/L, and the etchant together with its waters at 1 mol/L, each in the continuum. That leaves out the coming together of HF and HF from a dilute bath, whose free energy is +4 kJ/mol by ωB97M-V at 1 mol/L, from three waters round each.", "cluster": {"centre": "Si2", "centre's_charge": -0.0, "centre's_neighbours": [{"atoms": "Si2–H8", "group": "H, which leaves", "length_ang": 1.491, "bond_order": 0.96, "charge": -0.09}, {"atoms": "Si2–Si1", "group": "SiH₃", "length_ang": 2.346, "bond_order": 1.0, "charge": 0.41, "angle_from_the_leaving_atom": 109}, {"atoms": "Si2–Si3", "group": "SiH₃", "length_ang": 2.346, "bond_order": 1.0, "charge": 0.41, "angle_from_the_leaving_atom": 109}, {"atoms": "Si2–Si4", "group": "SiH₃", "length_ang": 2.346, "bond_order": 1.0, "charge": 0.41, "angle_from_the_leaving_atom": 109}], "highest_filled_eV": -9.767, "lowest_empty_eV": 1.078}, "etchant_with_its_waters": {"molecules": "2 HF + 3 H₂O", "highest_filled_eV": -11.835}}, "mechanism": "direct: no adduct of the new group was found to lie on the path", "lowest_path_found": [{"point": "the reactants' complex", "molecules": "Si₄H₁₀ + 2 HF + 3 H₂O", "free_energy_at_25_C_kJ_per_mol": {"ωB97M-V": 33.4, "PBE0-D3(BJ)": 33.3, "r²SCAN-D4": 32.9, "LC-ωPBE-D3(BJ)": 32.6, "CCSD(T)": 36.8, "ωB97M-V in C-PCM": 40.8}, "energy_without_thermal_terms_by_ωB97M-V_kJ_per_mol": -21.8, "centre": "Si2", "centre's_charge": -0.01, "centre's_neighbours": [{"atoms": "Si2–H5", "group": "H, which leaves", "length_ang": 1.486, "bond_order": 0.96, "charge": -0.09}, {"atoms": "Si2–Si1", "group": "SiH₃", "length_ang": 2.346, "bond_order": 1.0, "charge": 0.41, "angle_from_the_leaving_atom": 109}, {"atoms": "Si2–Si3", "group": "SiH₃", "length_ang": 2.346, "bond_order": 1.0, "charge": 0.41, "angle_from_the_leaving_atom": 110}, {"atoms": "Si2–Si4", "group": "SiH₃", "length_ang": 2.346, "bond_order": 1.0, "charge": 0.41, "angle_from_the_leaving_atom": 109}]}, {"point": "saddle 1", "what": "Between the two ends of its descents, Si2–F7 forms, Si2–H5 breaks, H21 moves from F7 to O8, H23 moves from O8 to F6, H24 moves from O9 to H5, H26 moves from O10 to O9 and H27 moves from F6 to O10.", "unstable_mode_per_cm": "902i", "that_mode_mostly_changes": ["H5–H24", "O9–H24", "Si2–H5"], "free_energy_at_25_C_kJ_per_mol": {"ωB97M-V": 101.2, "PBE0-D3(BJ)": 101.0, "r²SCAN-D4": 89.9, "LC-ωPBE-D3(BJ)": 105.2, "CCSD(T)": 118.0, "ωB97M-V in C-PCM": 114.1}, "energy_without_thermal_terms_by_ωB97M-V_kJ_per_mol": 50.8, "centre": "Si2", "centre's_charge": 0.35, "centre's_neighbours": [{"atoms": "Si2–H5", "group": "H, which leaves", "length_ang": 1.785, "bond_order": 0.42, "charge": -0.29}, {"atoms": "Si2–Si1", "group": "SiH₃", "length_ang": 2.352, "bond_order": 0.96, "charge": 0.38, "angle_from_the_leaving_atom": 90}, {"atoms": "Si2–Si3", "group": "SiH₃", "length_ang": 2.346, "bond_order": 0.97, "charge": 0.38, "angle_from_the_leaving_atom": 84}, {"atoms": "Si2–Si4", "group": "SiH₃", "length_ang": 2.341, "bond_order": 0.97, "charge": 0.4, "angle_from_the_leaving_atom": 81}, {"atoms": "Si2–F7", "group": "F", "length_ang": 1.799, "bond_order": 0.36, "charge": -0.64, "hydrogen_bonds_accepted": 1, "angle_from_the_leaving_atom": 179}], "other_changing_bonds": [{"atoms": "H5–H24", "length_ang": 1.099, "bond_order": 0.3}, {"atoms": "F6–H23", "length_ang": 1.016, "bond_order": 0.55}, {"atoms": "O8–H23", "length_ang": 1.413, "bond_order": 0.26}, {"atoms": "O9–H24", "length_ang": 1.146, "bond_order": 0.5}, {"atoms": "O9–H26", "length_ang": 1.032, "bond_order": 0.64}, {"atoms": "O10–H26", "length_ang": 1.529, "bond_order": 0.19}]}, {"point": "the products' complex", "molecules": "Si₄H₉F + HF + H₂ + 3 H₂O", "free_energy_at_25_C_kJ_per_mol": {"ωB97M-V": -18.9, "PBE0-D3(BJ)": 1.9, "r²SCAN-D4": -7.3, "LC-ωPBE-D3(BJ)": -10.4, "CCSD(T)": -14.5, "ωB97M-V in C-PCM": -16.3}, "energy_without_thermal_terms_by_ωB97M-V_kJ_per_mol": -52.0, "centre": "Si2", "centre's_charge": 0.54, "centre's_neighbours": [{"atoms": "Si2–H5", "group": "H₂, which leaves", "length_ang": 3.495, "bond_order": 0, "charge": 0.0}, {"atoms": "Si2–Si1", "group": "SiH₃", "length_ang": 2.355, "bond_order": 0.97, "charge": 0.38}, {"atoms": "Si2–Si3", "group": "SiH₃", "length_ang": 2.357, "bond_order": 0.97, "charge": 0.39}, {"atoms": "Si2–Si4", "group": "SiH₃", "length_ang": 2.356, "bond_order": 0.97, "charge": 0.38}, {"atoms": "Si2–F6", "group": "F", "length_ang": 1.67, "bond_order": 0.56, "charge": -0.61, "hydrogen_bonds_accepted": 0}]}], "barrier": {"at_25_C_kJ_per_mol": {"ωB97M-V": 101.2, "PBE0-D3(BJ)": 101.0, "r²SCAN-D4": 89.9, "LC-ωPBE-D3(BJ)": 105.2, "CCSD(T)": 118.0, "ωB97M-V in C-PCM": 114.1}, "range_over_the_methods_kJ_per_mol": 28.1, "that_range_as_percent_of_ωB97M-V's_barrier": 28, "by_ωB97M-V_it_runs": "from the separate reactants to saddle 1", "its_parts_by_ωB97M-V_kJ_per_mol": {"energy_in_a_vacuum": 68.4, "the_continuum": -17.6, "zero_point_energy": -3.9, "thermal_enthalpy": 0.9, "minus_T_times_entropy": 53.4}, "the_same_rise_by_the_structures'_B3LYP-D4_kJ_per_mol": 117.4, "the_same_rise_in_repeats_kJ_per_mol": {"ωB97M-V/def2-QZVPPD": 103.2, "ωB97M-V by Psi4": 100.8}}, "rates": [{"celsius": 25, "barrier_by_ωB97M-V_kJ_per_mol": 101.2, "log10_of_the_rate_per_second_with_1_mol_per_L_of_etchant_with_its_parts_together": {"ωB97M-V": -4.9, "PBE0-D3(BJ)": -4.9, "r²SCAN-D4": -3.0, "LC-ωPBE-D3(BJ)": -5.6, "CCSD(T)": -7.9, "ωB97M-V in C-PCM": -7.2}}, {"celsius": 80, "barrier_by_ωB97M-V_kJ_per_mol": 111.3, "log10_of_the_rate_per_second_with_1_mol_per_L_of_etchant_with_its_parts_together": {"ωB97M-V": -3.6, "PBE0-D3(BJ)": -3.6, "r²SCAN-D4": -1.9, "LC-ωPBE-D3(BJ)": -4.2, "CCSD(T)": -6.1, "ωB97M-V in C-PCM": -5.5}}], "net_reaction": {"about": "That bond's reaction with the neutral reagent, between separate molecules in the continuum with no explicit water, each at 1 mol/L but for water, which is pure. Against eight measured equilibria, ωB97M-V's net reactions are 28 kJ/mol (109%) too favourable for the four in which HF replaces a borate's OH, and 6 (47%) off on average for the rest. Against the NBS tables (Wagman et al., J. Phys. Chem. Ref. Data 11, Suppl. 2, 1982), ωB97M-V in SMD hydrates a lone HF 14 kJ/mol (43%) too weakly, and a water 4 kJ/mol (16%) too strongly, which by itself makes the side with HF too high.", "smiles": "F + [SiH3][SiH]([SiH3])[SiH3] >> F[Si]([SiH3])([SiH3])[SiH3] + [H][H]", "free_energy_at_25_C_kJ_per_mol": {"ωB97M-V": -65.8, "PBE0-D3(BJ)": -56.1, "r²SCAN-D4": -70.6, "LC-ωPBE-D3(BJ)": -60.0, "CCSD(T)": -62.2, "ωB97M-V in C-PCM": -70.2}, "energy_without_thermal_terms_by_ωB97M-V_kJ_per_mol": -60.6}, "other_saddles_or_held_points": {"about": "These are the structures' own B3LYP-D4 energies, with no thermal terms, above the reactants' complex. None is on the paths above.", "list": [{"between": ["the reactants' complex", "an adduct"], "is_a_saddle": true, "energy_kJ_per_mol": 77.6, "changing_bonds_ang": ["Si–F 1.92", "F–H 1.04", "O–H 1.36", "O–H 1.17", "O–H 1.25"]}, {"between": ["the products' complex", "an adduct"], "is_a_saddle": true, "energy_kJ_per_mol": 82.0, "changing_bonds_ang": ["Si–H 1.86", "H–H 1.02", "F–H 1.66", "F–H 1.14", "O–H 1.43", "O–H 1.06"]}]}, "starts_in_the_search": 9748, "series": ["Si–H, with H or SiH₃ on the centre, in which what changes is the number of SiH₃ groups on the centre", "Si–H, with OH or SiH₃ on the centre, in which what changes is the number of SiH₃ groups on the centre", "Si–H, with F or SiH₃ on the centre, in which what changes is the number of SiH₃ groups on the centre", "Si–H, with SiH₃ or GeH₃ on the centre, in which what changes is the number of GeH₃ groups on the centre", "M–H with three M′H₃ groups, in which what changes is the elements M and M′", "Si–H, with SiH₃ or OSiH₃ on the centre, in which what changes is the number of OSiH₃ groups on the centre", "Si(SiH₃)₃–H with each etchant"], "structures_ang": {"the separate cluster": ["Si -0.854 -2.035 -0.219", "Si -0.554 0.232 0.304", "Si -0.176 1.452 -1.663", "Si 1.281 0.477 1.745", "H 0.366 -2.557 -0.890", "H -1.093 -2.835 1.012", "H -2.010 -2.222 -1.136", "H -1.780 0.748 0.977", "H 1.048 0.942 -2.337", "H 0.017 2.896 -1.365", "H -1.322 1.314 -2.602", "H 1.491 1.907 2.096", "H 1.077 -0.292 3.001", "H 2.510 -0.028 1.078"], "the reactants' complex": ["Si 2.258 1.863 -1.958", "Si 1.040 0.233 -0.789", "Si -0.004 -1.200 -2.325", "Si 2.489 -1.000 0.584", "H 0.015 0.905 0.050", "F -3.007 -0.763 -0.341", "F -1.600 1.977 2.318", "O -0.352 0.014 2.882", "O -1.332 -1.995 1.445", "O -2.757 1.628 -0.076", "H 1.368 2.651 -2.852", "H 2.929 2.802 -1.020", "H 3.301 1.210 -2.792", "H 1.007 -1.675 -3.308", "H -0.586 -2.390 -1.650", "H -1.080 -0.495 -3.069", "H 1.782 -2.148 1.212", "H 3.062 -0.149 1.660", "H 3.610 -1.537 -0.234", "H -1.911 -1.609 0.753", "H -2.892 0.246 -0.241", "H -0.468 -0.222 3.816", "H -1.063 1.123 2.577", "H -0.644 -2.478 0.962", "H -0.700 -0.765 2.353", "H -2.317 1.799 0.792", "H -2.146 1.973 -0.747"], "saddle 1": ["Si 1.294 -1.638 0.538", "Si 0.956 0.416 -0.557", "Si -0.924 1.818 -0.502", "Si 2.406 0.803 -2.353", "H 0.049 -0.427 -1.842", "F -1.563 0.211 2.642", "F 1.868 1.288 0.726", "O 0.564 1.303 3.068", "O -1.818 -1.656 -1.634", "O -2.410 -1.713 0.857", "H 0.827 -1.606 1.950", "H 0.645 -2.794 -0.135", "H 2.760 -1.905 0.575", "H -1.025 2.494 -1.827", "H -0.847 2.880 0.538", "H -2.193 1.071 -0.299", "H 3.604 1.616 -1.996", "H 2.898 -0.491 -2.904", "H 1.695 1.514 -3.452", "H -2.128 -2.549 1.259", "H 1.107 1.361 2.245", "H 0.416 2.220 3.350", "H -0.671 0.669 2.802", "H -0.867 -1.027 -1.743", "H -2.525 -1.184 -2.111", "H -2.073 -1.663 -0.634", "H -2.045 -1.008 1.435"], "the products' complex": ["Si 1.281 -1.563 -1.427", "Si 1.003 -0.968 0.835", "Si 1.844 1.167 1.375", "Si -1.151 -1.392 1.689", "H 0.284 -4.367 0.458", "F 1.995 -2.020 1.669", "F -2.463 -0.193 -1.994", "O -2.003 2.534 1.053", "O 0.689 2.465 -2.272", "O -0.708 0.836 -0.617", "H 2.283 -2.659 -1.521", "H 0.009 -2.041 -2.023", "H 1.776 -0.412 -2.226", "H 2.326 1.880 0.164", "H 2.992 1.015 2.311", "H 0.812 2.003 2.039", "H -2.080 -1.839 0.621", "H -1.718 -0.178 2.333", "H -1.065 -2.464 2.717", "H -1.744 0.215 -1.432", "H -0.300 -4.251 -0.015", "H -2.921 2.681 0.776", "H -2.076 2.101 1.919", "H 0.678 2.138 -3.186", "H 1.624 2.432 -2.014", "H -1.181 1.460 -0.005", "H -0.186 1.420 -1.227"]}, "run_times": ["search by a learned potential (OrbMol-v2) plus a model of solvation (27 atoms): 773 s on 32 vCPUs (AMD EPYC).", "convergence of saddles, with the descents to their ends, by B3LYP-D4 in C-PCM water, in PySCF, 3 runs (27 atoms): 330 to 993 s each on 8 vCPUs (AMD EPYC).", "relaxation of the lowest candidates by B3LYP-D4 in C-PCM water, in PySCF, 2 runs (27 atoms): 408 to 424 s each on 8 vCPUs (AMD EPYC).", "vibrations by B3LYP-D4 in C-PCM water, in PySCF, 5 runs (14 to 27 atoms): 98 to 1,078 s each on 16 vCPUs (AMD EPYC, Intel Xeon).", "search by a learned potential (OrbMol-v2) plus a model of solvation, 3 runs (13 to 14 atoms): 19 to 159 s each on 16 vCPUs (AMD EPYC).", "relaxation of the lowest candidates by B3LYP-D4 in C-PCM water, in PySCF, 5 runs (2 to 14 atoms): 12 to 132 s each on 4 vCPUs (AMD EPYC).", "vibrations by B3LYP-D4 in C-PCM water, in PySCF, 3 runs (2 to 13 atoms): 4 to 175 s each on 4 vCPUs (AMD EPYC).", "search by a learned potential (OrbMol-v2) plus a model of solvation, 2 runs (2 atoms): 11 to 13 s each on 4 vCPUs (AMD EPYC).", "def2-TZVPD single points in PySCF, in four functionals in SMD water, and in ωB97M-V also in C-PCM and a vacuum, 8 runs (2 to 27 atoms): 5 to 796 s each on 4 vCPUs (AMD EPYC).", "ωB97M-V/def2-QZVPPD single point in SMD water, in PySCF, 3 runs (27 atoms): 187 to 206 s each on 16 vCPUs (AMD EPYC, Intel Xeon).", "ωB97M-V/def2-QZVPPD single point in SMD water, in PySCF, 2 runs (13 to 14 atoms): 82 to 94 s each on 4 vCPUs (AMD EPYC, Intel Xeon)."]}